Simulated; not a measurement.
{"material": "amorphous SiO₂/largely crystalline HfO₂ with an oxide layer of 75% Be and 25% Y", "family": "dipole layers between amorphous silica and largely crystalline hafnia", "design": {"dopant": "Be", "codopant": "Y", "share": 25}, "added_cations_1e14_per_cm2": {"Be": 5.44, "Y": 1.81}, "method": "Learned potentials made this structure. NEP89 quenched the two films, and PET-MAD relaxed them, and then, with every mass set to 25 u, melted the middle of the stack at 5000 K, held it at 3200 K for 4.5 ps, cooled it to 1400 K in 9 ps and then to 100 K, and relaxed it. r²SCAN at 500 eV (PAW, Γ point, dipole correction) then relaxed it for up to 12 steps, towards 0.12 eV/Å. Atoms tagged 0 stayed where the potentials put them, and those tagged 2 moved as one body. The undoped stacks' and crystalline oxides' values were calculated beforehand in the DFT code, with the same PAW files. A threshold shift is the vacuum step of a blank, which is the same stack with a layer of HfO₂, less this stack's.", "check_against_measurements": "This method missed its check: for six elements, differences between mean shifts were 0.32 V off, where 0.25 was allowed and predicting no change gives 0.44. That supports a large change's direction, and not its size. The other quantities are unchecked. No measured shift was compared for Be. Measured with Y alone, in other stacks: −0.14 V for 0.1 nm of its oxide, and −0.22 V for 0.7 nm (Zheng et al., IEEE Transactions on Electron Devices, 2022).", "limits": "There is no silicon channel, gate metal or fixed charge, and the layer was put at the interface by hand. The potentials have no explicit long-range electrostatics. PET-MAD's energies favour large dipoles more than r²SCAN's do, so it probably exaggerates differences between layers. The slab's free faces can set its gap. The melt's height is fixed by an assumed volume for each oxide, which the added thickness mostly repeats.", "note": "This is one small glass. Its step scatters from glass to glass by 0.6 to 1.2 V, depending on the layer, so only the mean of many is a prediction. A state's shares are as the DFT code divides it among the atoms, and another division would give other shares.", "zero_of_the_shifts": "The blank only adds HfO₂ to HfO₂, which should shift nothing, yet its vacuum step lies 0.26 ± 0.05 V from that of the stack with no layer, for an unknown cause. So the zero of these shifts is unsure by about that much, and those from the blank were mostly more negative than the measured ones. This layer's mean shift is negative from the blank and positive from the stack with no layer, so the calculation doesn't show which way it moves a threshold.", "threshold_shift_of_all_cells_V": {"mean": -0.084, "standard_error": 0.073, "cells": 128, "mean_from_the_stack_with_no_layer": 0.18}, "r2SCAN": {"vacuum_step_hafnia_less_silica_eV": -0.995, "slab_gap_eV": 4.315, "highest_filled_state_shares": {"Si": 0.0, "O": 0.94, "Hf": 0.04, "Be": 0.01, "Y": 0.01}, "lowest_empty_state_shares": {"Si": 0.0, "O": 0.4, "Hf": 0.6, "Be": 0.0, "Y": 0.0}, "threshold_shift_V": -0.533, "largest_force_left_eV_per_angstrom": 0.069, "dopants": {"Be": {"effective_coordination_number": 3.11, "oxygen_bond_angstrom": 1.575, "share_of_its_oxygens_on_Si": 0.53, "share_of_its_oxygens_on_Hf": 0.65}, "Y": {"effective_coordination_number": 5.74, "oxygen_bond_angstrom": 2.316, "share_of_its_oxygens_on_Si": 0.17, "share_of_its_oxygens_on_Hf": 0.92}}, "Si_O_Si_bridges": 42, "oxygens_on_one_Si": 12, "O_O_bonds": 0}, "structure_from_the_learned_potentials": {"cell_angstrom": [10.5, 10.5, 28.0], "elements": "Si O O O O O O O O O Si O Si O O Si Si Si O O O O Si O O O O O Si O O Si O O O Si Si O O O O O O O O Si O Si O O Si Si Si O Si Si Si Si O O Si O O Si O O O Si O O Si O O O Hf Hf Hf O O Hf Hf O O O O Hf O O O Hf O O Hf O O O Hf O O Hf Hf Hf O Hf O O O O Hf O Hf O O O Hf Hf O O O O Hf O Hf O Hf O O O O Hf O O O O O O O Hf O O O O Hf Hf O O O O Be Be O Be O Be Be O O Y Y Be O", "tags": "10111111100010110000100100100100111111000100100010111111100011001100011121121111111122221112121212122121122122222111212221212212122211211121122211111111111111111", "positions_angstrom": [[7.286, 5.071, 10.775], [1.604, 3.578, 8.594], [8.984, 1.704, 9.456], [10.233, 3.853, 10.312], [7.292, 5.752, 12.24], [8.222, 9.634, 9.741], [7.016, 0.55, 11.585], [5.758, 4.829, 10.293], [5.628, 9.206, 10.326], [5.848, 6.997, 8.957], [1.526, 3.075, 7.061], [8.261, 9.441, 5.33], [5.541, 1.138, 12.039], [1.726, 1.472, 6.995], [9.618, 6.924, 11.975], [1.116, 7.785, 13.739], [8.939, 3.014, 5.976], [4.393, 4.19, 7.003], [9.164, 0.213, 7.453], [5.529, 4.785, 5.944], [1.284, 0.523, 13.063], [5.599, 0.946, 6.158], [9.341, 0.075, 5.835], [10.335, 8.788, 13.669], [7.541, 5.536, 7.514], [2.897, 3.779, 6.397], [6.445, 5.923, 18.875], [0.413, 10.182, 5.573], [8.28, 0.438, 8.773], [3.471, 5.493, 13.03], [4.138, 5.215, 8.236], [7.196, 8.347, 5.962], [1.97, 4.916, 10.91], [7.403, 8.482, 12.015], [2.972, 9.427, 10.052], [9.169, 2.701, 10.69], [1.436, 9.325, 9.483], [7.929, 7.404, 14.126], [1.435, 9.415, 7.813], [3.192, 10.084, 5.925], [8.231, 4.339, 5.272], [7.845, 3.564, 10.959], [5.116, 2.912, 7.698], [6.744, 0.899, 8.488], [8.059, 6.212, 9.821], [7.1, 5.345, 5.954], [7.702, 2.66, 6.999], [7.386, 6.855, 8.458], [0.7, 7.966, 9.866], [7.171, 6.848, 5.274], [1.322, 3.642, 10.182], [4.824, 5.905, 9.521], [0.828, 1.1, 11.599], [4.571, 0.981, 10.702], [4.4, 10.109, 9.777], [8.162, 7.079, 12.57], [7.084, 9.584, 10.883], [1.708, 10.411, 6.557], [7.702, 8.119, 7.491], [9.097, 1.572, 5.184], [4.458, 6.171, 14.14], [5.155, 7.412, 13.43], [4.488, 10.1, 8.154], [6.295, 1.896, 7.296], [0.716, 0.026, 10.369], [9.838, 1.775, 11.861], [5.653, 8.899, 5.98], [4.717, 10.113, 6.545], [10.487, 3.394, 6.487], [1.768, 2.314, 11.016], [2.771, 6.054, 11.693], [3.805, 6.605, 10.577], [4.67, 5.947, 22.816], [4.69, 2.19, 15.393], [10.467, 9.495, 17.096], [6.108, 9.45, 21.289], [7.571, 0.698, 18.72], [1.59, 8.102, 16.924], [8.815, 9.558, 18.253], [5.04, 9.31, 17.554], [2.375, 0.664, 18.685], [3.553, 0.467, 16.98], [6.237, 3.842, 16.854], [4.156, 7.35, 17.938], [2.228, 5.949, 22.765], [0.858, 2.449, 21.284], [9.92, 9.449, 22.816], [4.994, 0.7, 20.998], [4.904, 9.312, 15.497], [6.268, 3.136, 14.668], [8.669, 4.792, 16.211], [10.242, 7.699, 21.001], [6.207, 8.963, 14.053], [4.995, 7.698, 21.002], [2.315, 8.668, 14.438], [10.244, 4.2, 21.0], [7.698, 7.631, 18.577], [2.228, 2.45, 22.757], [6.478, 7.726, 16.988], [8.774, 4.198, 22.393], [6.111, 2.449, 21.294], [5.229, 5.851, 16.991], [9.92, 5.948, 22.816], [2.414, 7.818, 18.765], [6.396, 9.352, 19.17], [4.994, 4.198, 21.002], [2.27, 0.697, 20.802], [9.503, 7.968, 16.166], [0.859, 5.95, 21.29], [2.228, 9.453, 22.762], [3.522, 4.197, 22.39], [7.479, 2.452, 22.772], [7.522, 4.194, 20.809], [3.874, 4.533, 17.615], [2.148, 4.168, 18.59], [10.125, 5.922, 16.507], [7.522, 0.704, 20.809], [8.943, 2.084, 18.215], [7.521, 7.699, 20.808], [4.669, 9.448, 22.813], [3.522, 0.697, 22.387], [6.348, 2.407, 19.127], [6.108, 5.948, 21.292], [3.682, 6.586, 15.53], [3.523, 7.697, 22.391], [7.478, 9.452, 22.762], [3.605, 9.536, 19.017], [2.272, 4.2, 20.803], [1.012, 9.4, 19.094], [8.773, 7.698, 22.392], [9.922, 2.448, 22.813], [10.242, 0.698, 20.998], [1.528, 6.021, 19.182], [0.807, 0.861, 17.406], [4.669, 2.446, 22.816], [0.86, 4.452, 17.14], [10.078, 0.202, 15.33], [4.952, 2.348, 17.479], [7.479, 5.95, 22.764], [7.872, 9.766, 14.807], [9.15, 6.282, 18.339], [2.271, 7.698, 20.807], [0.859, 9.449, 21.288], [8.774, 0.698, 22.392], [0.948, 2.503, 19.191], [1.634, 7.198, 12.218], [5.068, 10.493, 13.161], [1.001, 6.592, 14.835], [0.284, 7.361, 11.155], [8.531, 0.651, 15.052], [7.747, 1.951, 14.945], [2.324, 7.453, 15.619], [3.437, 2.377, 18.789], [10.461, 1.95, 18.124], [0.238, 10.279, 14.001], [5.665, 2.54, 12.795], [6.149, 0.618, 17.325], [7.929, 4.179, 18.286], [3.456, 0.249, 14.779], [8.873, 8.476, 14.815], [5.548, 5.172, 14.829]]}, "structure_after_r2SCAN": {"cell_angstrom": [10.5, 10.5, 28.0], "elements": "Si O O O O O O O O O Si O Si O O Si Si Si O O O O Si O O O O O Si O O Si O O O Si Si O O O O O O O O Si O Si O O Si Si Si O Si Si Si Si O O Si O O Si O O O Si O O Si O O O Hf Hf Hf O O Hf Hf O O O O Hf O O O Hf O O Hf O O O Hf O O Hf Hf Hf O Hf O O O O Hf O Hf O O O Hf Hf O O O O Hf O Hf O Hf O O O O Hf O O O O O O O Hf O O O O Hf Hf O O O O Be Be O Be O Be Be O O Y Y Be O", "tags": "10111111100010110000100100100100111111000100100010111111100011001100011121121111111122221112121212122121122122222111212221212212122211211121122211111111111111111", "positions_angstrom": [[7.297, 5.059, 10.766], [1.604, 3.578, 8.594], [8.988, 1.706, 9.444], [10.241, 3.842, 10.317], [7.312, 5.739, 12.228], [8.23, 9.61, 9.701], [7.045, 0.543, 11.511], [5.769, 4.819, 10.283], [5.628, 9.179, 10.326], [5.848, 6.997, 8.957], [1.526, 3.075, 7.061], [8.261, 9.441, 5.33], [5.578, 1.138, 11.975], [1.726, 1.472, 6.995], [9.655, 6.86, 11.933], [1.183, 7.806, 13.664], [8.939, 3.014, 5.976], [4.393, 4.19, 7.003], [9.164, 0.213, 7.453], [5.529, 4.785, 5.944], [1.348, 0.515, 12.998], [5.599, 0.946, 6.158], [9.341, 0.075, 5.835], [10.392, 8.787, 13.572], [7.541, 5.536, 7.514], [2.897, 3.779, 6.397], [6.606, 5.936, 18.731], [0.413, 10.182, 5.573], [8.28, 0.438, 8.773], [3.521, 5.484, 12.989], [4.138, 5.215, 8.236], [7.196, 8.347, 5.962], [1.982, 4.891, 10.915], [7.462, 8.464, 11.965], [2.969, 9.396, 10.046], [9.18, 2.687, 10.69], [1.435, 9.294, 9.47], [8.0, 7.398, 14.085], [1.435, 9.415, 7.813], [3.192, 10.084, 5.925], [8.231, 4.339, 5.272], [7.859, 3.556, 10.958], [5.116, 2.912, 7.698], [6.744, 0.899, 8.488], [8.065, 6.204, 9.811], [7.1, 5.345, 5.954], [7.702, 2.66, 6.999], [7.386, 6.855, 8.458], [0.706, 7.926, 9.827], [7.171, 6.848, 5.274], [1.326, 3.63, 10.176], [4.836, 5.895, 9.512], [0.844, 1.078, 11.556], [4.575, 0.963, 10.667], [4.398, 10.079, 9.773], [8.207, 7.059, 12.529], [7.098, 9.56, 10.846], [1.708, 10.411, 6.557], [7.702, 8.119, 7.491], [9.097, 1.572, 5.184], [4.535, 6.18, 14.061], [5.226, 7.416, 13.336], [4.488, 10.1, 8.154], [6.295, 1.896, 7.296], [0.703, -0.006, 10.34], [9.857, 1.749, 11.842], [5.653, 8.899, 5.98], [4.717, 10.113, 6.545], [10.487, 3.394, 6.487], [1.78, 2.285, 10.966], [2.798, 6.036, 11.665], [3.807, 6.598, 10.543], [4.842, 5.954, 22.684], [4.831, 2.193, 15.298], [10.602, 9.5, 17.005], [6.281, 9.457, 21.158], [7.728, 0.709, 18.592], [1.716, 8.101, 16.819], [8.968, 9.566, 18.169], [5.18, 9.327, 17.454], [2.527, 0.676, 18.564], [3.713, 0.489, 16.891], [6.408, 3.841, 16.72], [4.314, 7.349, 17.839], [2.4, 5.956, 22.633], [1.031, 2.456, 21.152], [10.093, 9.456, 22.684], [5.166, 0.707, 20.866], [4.968, 9.311, 15.41], [6.381, 3.156, 14.549], [8.841, 4.79, 16.112], [10.415, 7.706, 20.87], [6.283, 8.955, 14.0], [5.167, 7.705, 20.871], [2.381, 8.692, 14.349], [10.416, 4.207, 20.868], [7.856, 7.647, 18.437], [2.4, 2.456, 22.626], [6.626, 7.751, 16.848], [8.947, 4.204, 22.261], [6.284, 2.456, 21.163], [5.383, 5.861, 16.883], [10.093, 5.955, 22.684], [2.571, 7.816, 18.642], [6.556, 9.358, 19.043], [5.166, 4.204, 20.87], [2.442, 0.703, 20.671], [9.609, 7.986, 16.084], [1.032, 5.957, 21.158], [2.401, 9.459, 22.631], [3.694, 4.203, 22.259], [7.652, 2.458, 22.64], [7.694, 4.201, 20.677], [4.05, 4.519, 17.501], [2.318, 4.171, 18.468], [10.28, 5.926, 16.421], [7.694, 0.711, 20.677], [9.106, 2.075, 18.074], [7.693, 7.705, 20.676], [4.842, 9.455, 22.682], [3.694, 0.704, 22.256], [6.519, 2.421, 18.998], [6.281, 5.954, 21.16], [3.773, 6.609, 15.446], [3.696, 7.704, 22.26], [7.651, 9.459, 22.631], [3.752, 9.539, 18.907], [2.444, 4.207, 20.672], [1.167, 9.408, 18.972], [8.946, 7.705, 22.26], [10.095, 2.454, 22.681], [10.415, 0.705, 20.866], [1.686, 6.022, 19.055], [0.968, 0.859, 17.266], [4.842, 2.453, 22.685], [1.049, 4.465, 17.011], [10.162, 0.205, 15.243], [5.112, 2.37, 17.374], [7.652, 5.957, 22.633], [7.956, 9.776, 14.705], [9.312, 6.288, 18.244], [2.444, 7.705, 20.676], [1.031, 9.456, 21.156], [8.947, 0.705, 22.261], [1.102, 2.511, 19.047], [1.674, 7.194, 12.157], [5.14, 10.496, 13.107], [1.095, 6.602, 14.744], [0.315, 7.305, 11.112], [8.63, 0.658, 14.929], [7.853, 1.958, 14.768], [2.43, 7.475, 15.517], [3.603, 2.381, 18.693], [10.625, 1.964, 17.963], [0.314, 10.27, 13.924], [5.699, 2.555, 12.696], [6.308, 0.622, 17.2], [8.089, 4.181, 18.172], [3.551, 0.299, 14.705], [8.951, 8.487, 14.742], [5.633, 5.184, 14.739]]}, "run_times": ["melt and quench of 2 cells with the learned potential PET-MAD, 64 runs (161 atoms): 2,073 to 7,025 s each on 4 vCPUs (AMD EPYC, Intel Xeon).", "r²SCAN relaxation, 128 runs (161 atoms): 112 to 794 s each on 16 vCPUs (AMD EPYC, Intel Xeon).", "HSE06 single point, 4 runs (161 atoms): 350 to 705 s each on 16 vCPUs (AMD EPYC, Intel Xeon)."]}